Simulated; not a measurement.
{"formula": "Ba3HfS5", "space_group": "I4/mcm", "property": "Bader charges", "method": {"name": "r²SCAN+rVV10, with Bader's analysis of the density", "program": "our DFT code", "known_error": "In our tests on over 100 crystals, our DFT code's and VASP's mean charges of an element differed by 0.01 e in the median, and by about 0.3 e at most, in perchlorates, where our DFT code's match a calculation with all the electrons."}, "notes": ["Sites are numbered by element in the order of the structure's list, and are given only where an element's atoms differ by 0.05 e or more.", "A Bader charge is not an oxidation state: in a salt it's usually smaller, and in an alloy it also counts how the atoms share the space.", "Our own script averages the atoms' charges, and gives any maximum of the density on a bond between two like atoms of a non-metal or metalloid to those atoms.", "The values leave out spin–orbit coupling.", "The remaining notes are on the crystal's structure and ground state.", "The gap in r²SCAN+rVV10 is typically 20 to 30% too narrow, by our tests."], "values": {"mean_charges_e": {"Ba": 1.49, "Hf": 2.06, "S": -1.31}, "charges_of_unlike_sites_e": {"Ba1": 1.55, "Ba2": 1.47, "S1": -1.39, "S2": -1.29}, "mean_basin_volumes_Å3": {"Ba": 26.6, "Hf": 14.2, "S": 32.2}}, "structure": {"cell": {"a": 8.427, "c": 14.38}, "sites": [["Ba", "4a", 0, 0, 0.25], ["Ba", "8h", 0.1606, 0.6606, 0], ["Hf", "4b", 0, 0.5, 0.25], ["S", "4c", 0, 0, 0], ["S", "16l", 0.1554, 0.6554, 0.3507]], "relaxed_in": "r²SCAN+rVV10", "starting_structure": "a calculated one from the Alexandria database"}, "ground_state": {"method": "r²SCAN+rVV10", "program": "our DFT code", "energy_above_hull_meV_per_atom": 75, "magnetic_order": "none"}, "run_times": {"this_property": ["Our DFT code, r²SCAN+rVV10 single point with Bader charges (18 atoms, 75 k-points): 47 s on 4 vCPUs (AMD EPYC)."]}}